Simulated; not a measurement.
{"formula": "MnInTaO6", "space_group": "P4_2nm", "property": "refractive index and optical absorption", "method": {"name": "r²SCAN+U by independent particles, moved to HSE06's gap, without excitons, local fields, phonons or spin–orbit coupling", "program": "dft", "known_error": "We have no test on magnets, and in our tests on 54 other crystals with direct gaps over 1.2 eV, it missed the refractive index measured below the gap by 3% on average."}, "notes": ["In a magnet one shift for all transitions is crude, and those within an ion's own shell, which colour many such crystals, are missing.", "The onsets share the error of HSE06's gap. In our tests on 44 magnetic insulators of 3d metals, HSE06 missed the measured gap, mostly an edge of absorption, by 0.7 eV on average, and was usually too wide.", "The remaining notes are on the crystal's structure and ground state.", "In our tests on oxides, the gap in r²SCAN with a U missed measured ones by 0.5 eV on average, and was about as often too wide as too narrow.", "r²SCAN+U can choose the wrong magnetic order, or give one to a crystal that really has none."], "structure": {"cell": {"a": 4.682, "c": 9.207}, "sites": [["Mn", "2a", 0, 0, 0], ["In", "2a", 0, 0, 0.3323], ["Ta", "2a", 0, 0, 0.6637], ["O", "4c", 0.1802, 0.1802, 0.8382], ["O", "4c", 0.1996, 0.1996, 0.1505], ["O", "4c", 0.2125, 0.2125, 0.5139]], "relaxed_in": "r²SCAN+U (U = 1.7 eV on Mn)", "starting_structure": "a calculated one from the Alexandria database"}, "values": {"refractive_index_at_long_wavelengths": 2.31, "electronic_permittivity": 5.35, "refractive_index_at_589_nm": 2.42, "refractive_index_at_589_nm_by_polarisation": {"across c": 2.4, "along c": 2.48}, "birefringence_at_long_wavelengths": 0.083, "birefringence_at_589_nm": 0.077, "abbe_number": 15, "onset_of_direct_absorption_at_1_per_μm_eV": 3.26, "onset_above_band_gap_eV": 0.46, "onset_of_direct_absorption_at_10_per_μm_eV": 3.64, "direct_absorption_at_589_nm_per_μm": 0, "efficiency_of_an_ideal_solar_cell_0.5_μm_thick_by_direct_absorption_percent": 2.5}, "ground_state": {"method": "r²SCAN+U", "program": "dft", "energy_above_hull_meV_per_atom": 62, "magnetic_order": "antiferromagnetic"}, "notes_on_the_results": {"notes": ["Every transition is moved up by 1.11 eV, which makes the least direct gap 2.80 eV, as in HSE06. That is also its band gap.", "The transition across r²SCAN+U's least direct gap is forbidden or nearly so: its Kane energy 2|p|²/m is under 0.01 eV. The first transition at that point whose mean Kane energy is 1 eV or more lies 1.94 eV higher.", "Direct absorption that is under 1 per μm, but can still matter in a thick piece, begins at the least direct gap of 2.80 eV.", "Some polarisation reaches 1 per μm at 3.21 eV, and at 3.50 eV all of them do, a spread of 0.29 eV. By axis, it is first reached at 3.21 eV across c and 3.50 eV along c.", "Up to 10 eV, the mean ε₂, smoothed by 0.1 eV, has peaks of 6.4 at 5.3 eV and 8.3 at 7.0 eV.", "Sunlight (AM1.5G) offers 3.1 mA/cm² above the band gap of 2.80 eV, of which a film 500 nm thick on a mirror, with no reflection at its front, absorbs 1.1. With only the radiative loss of a perfect absorber with that gap, a film's efficiency would be 2.5%."]}, "run_times": {"this_property": ["HSE06 single point with band energies (36 atoms, 32 k-points, bands at 2 k-points, spin-polarised): 2.0 min on 32 vCPUs (AMD EPYC).", "r²SCAN+U single point with independent-particle optics, 2 runs (36 atoms, 100 k-points, spin-polarised): 55 s (1 k-point for the optics, 89 empty bands) and 19 min (134 empty bands, k·p interpolation between the k-points) on 16 vCPUs (AMD EPYC).", "Together these used 6.3 vCPU-hours."]}}